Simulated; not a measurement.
{"formula": "SrAuScTe3", "space_group": "Pnma", "property": "Mössbauer parameters", "of": {"nucleus": "197Au"}, "method": {"name": "r²SCAN+rVV10", "program": "dft", "known_error": "Those of linear gold(I) were 11 to 38% too small, and those of square-planar gold(III) up to 1.9 mm/s off, most of all where the measured one is near zero."}, "notes": ["Spin–orbit coupling is left out, which can move the gradients at and beside Au and Te. In our tests it moved some heavy elements' by next to nothing, and Bi's in Bi₂Se₃ by over half.", "The remaining notes are on the crystal's structure and ground state.", "Without spin–orbit coupling, a narrow gap in r²SCAN+rVV10 of a compound of Sb, Te, Hg or Tl can be too wide as well as too narrow.", "With spin–orbit coupling a gap in r²SCAN+rVV10 is usually too narrow, so it needn't be nearer the real one than the gap without."], "caution": "The crystal's structure or ground state is in some doubt; see the notes after the results.", "structure": {"cell": {"a": 11.273, "b": 4.258, "c": 14.311}, "sites": [["Sr", "4c", 0.2232, 0.25, 0.017], ["Au", "4c", 0.2523, 0.25, 0.7139], ["Sc", "4c", 0.4619, 0.25, 0.2453], ["Te", "4c", 0.0639, 0.25, 0.6021], ["Te", "4c", 0.2209, 0.25, 0.3358], ["Te", "4c", 0.471, 0.25, 0.6198]], "relaxed_in": "r²SCAN+rVV10", "starting_structure": "a calculated one from the Open Quantum Materials Database"}, "values": {"sites": {"Au": {"isomer_shift_mm_per_s": null, "quadrupole_splitting_mm_per_s": -0.63, "Vzz_1e21_V_per_m2": -5.92, "asymmetry": 0.0, "Vzz_axis": "towards a neighbouring Te"}}}, "ground_state": {"method": "r²SCAN+rVV10", "program": "dft", "energy_above_hull_meV_per_atom": 51, "magnetic_order": "none"}, "notes_on_the_results": {"notes": ["The parameters are for atoms at rest. Velocities are for the γ ray of 77.3 keV. The splitting has the sign of eQVzz, for the ground level's tabulated quadrupole moment Q of +547 mb (Stone, IAEA, INDC(NDS)-0833, 2021).", "At Au the isomer shift comes out as +0.12 mm/s.", "By Löwdin's projections in the DFT code, Au's d orbitals hold 9.74 electrons, and dxy + dx²−y² − (dxz + dyz)/2 − dz² is +0.04, with z along the axis of Vzz. These counts move charge from anions to cations, so they compare only between sites with like neighbours, and to about 0.03 electron. A positive imbalance makes Vzz more positive, but uneven p orbitals, which aren't counted, often outweigh it.", "The isomer shift is against a source in Pt, from the density at the nucleus by a straight line that is fitted to the measured shifts of 12 sites. It misses those by nearly a fifth of their range, so the shift isn't given as a value.", "The remaining notes are on the crystal's structure and ground state.", "The ground state's band edges weren't searched for again with spin–orbit coupling, so its gap with that may be too wide."]}, "run_times": {"this_property": ["r²SCAN+rVV10 single point with electric field gradients (24 atoms, 56 k-points): 97 s on 4 vCPUs (Intel Xeon).", "r²SCAN+rVV10 single point (24 atoms, 56 k-points): 61 s on 16 vCPUs (Intel Xeon).", "Together these used 23 vCPU-minutes."]}}